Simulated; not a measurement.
{"formula": "Pd6Ga2Al", "space_group": "P4_2/mnm", "property": "plasma frequency and Fermi velocity", "method": {"name": "r²SCAN", "program": "The DFT code and BoltzTraP2 26.3.1", "known_error": "In our tests on 28 metals, its plasma frequencies missed the measured ones by 13% in the median and were mostly too high, most of all in the magnets Fe and FeSn, at 1.7 and 2.6 times the measured."}, "notes": ["BoltzTraP2 interpolated the bands from 1296 irreducible k-points. The sums over the Fermi surface are at 300 K, without spin–orbit coupling. The plasma frequency is Drude's, unscreened. All electrons are taken to have one mean free path λ, which isn't calculated. Correlations that make electrons heavier are left out."], "values": {"plasma_frequency_eV": 5.1, "rms_fermi_velocity_1e5_m_per_s": 6.64, "resistivity_times_mean_free_path_1e-16_ohm_m2": 14.1, "lowest_plasma_frequency_eV": 4.7, "highest_plasma_frequency_eV": 5.29, "resistivity_times_mean_free_path_along_best_axis_1e-16_ohm_m2": 13.5, "resistivity_times_mean_free_path_along_worst_axis_1e-16_ohm_m2": 15.4}, "structure": {"cell": {"a": 7.962, "c": 4.103}, "sites": [["Pd", "4f", 0.3726, 0.3726, 0], ["Pd", "8i", 0.0249, 0.3197, 0], ["Ga", "4g", 0.2999, 0.7001, 0], ["Al", "2a", 0, 0, 0]], "relaxed_in": "r²SCAN", "starting_structure": "a calculated one from the Alexandria database"}, "ground_state": {"method": "r²SCAN", "program": "dft", "energy_above_hull_meV_per_atom": 44, "magnetic_order": "none"}, "notes_on_the_results": {"notes": ["The plasma frequency is 5.29 eV in the ab plane and 4.70 along c, with a root mean square of 5.10. On their own k-mesh, these sums have 0.33 states per eV and atom at the Fermi level.", "The resistivity times λ is 13.5 × 10⁻¹⁶ Ω m² in the ab plane and 15.4 along c, with a harmonic mean of 14.1."]}, "run_times": {"this_property": ["r²SCAN single point with band energies, 10 runs (18 atoms, 180 k-points): from 17 s (bands at 90 k-points) to 81 s (bands at 320 k-points) on 16 vCPUs (Intel Xeon), summing to 8.5 min.", "BoltzTraP2, band interpolation and Boltzmann transport, 5 runs (18 atoms, 10 bands): from 7 s (90 irreducible k-points) to 20 s (1,296 irreducible k-points) on 4 vCPUs (Intel Xeon), summing to 71 s.", "Together these used 2.3 vCPU-hours."]}}